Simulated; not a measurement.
{"formula": "CuSeO4·H2O", "space_group": "P-1", "property": "infrared spectrum", "method": {"name": "r²SCAN, from the harmonic vibrations at Γ and the Born charges, with those charges from Berry phases, and with the electronic permittivity in HSE06", "program": "dft", "known_error": "In our tests of r²SCAN on 200 measured infrared and Raman lines of 41 crystals, half of the frequencies were within 1.6% and nine in ten within 7%, soft ones worst, but no intensity was compared with a measurement; none of those tests was on a magnet."}, "notes": ["In our tests HSE06's electronic permittivity was 5% below the measured one in MnO, and 7 to 25% below PBEsol+U's in four oxides.", "By symmetry, the optical modes are 24Ag, seen in Raman spectra alone; and 27Au, seen in infrared spectra alone.", "Only a few kinds of bond are examined in naming a mode's motion, so it may also stretch others.", "The lines are at their harmonic, transverse frequencies. Stability away from Γ wasn't calculated. Intensities are areas, averaged over directions and for a mole of the formula as it's written. A relative one has the largest as 100, and is null where symmetry forbids the line. Only the main shares of the kinetic energy are given.", "Harmonic stretches of bonds to H lie several per cent above the real ones.", "The remaining notes are on the crystal's structure and ground state.", "r²SCAN can choose the wrong magnetic order, or give one to a crystal that really has none."], "caution": "The crystal's structure or ground state is in some doubt; see the notes after the results.", "values": {"infrared_active_lines": 27, "strongest_line_cm-1": 3255, "its_intensity_km_per_mol": 1896, "total_intensity_km_per_mol": 6689, "highest_polar_longitudinal_frequency_cm-1": 3546, "lines": [{"frequency_cm-1": 63, "symmetry": "Ag", "relative_intensity": null, "raman_active": true, "kinetic_energy": "O 65%, Se 33%", "motion": "shifts SeO₄ groups"}, {"frequency_cm-1": 94, "symmetry": "Au", "relative_intensity": 0, "raman_active": false, "kinetic_energy": "Cu 58%, O 41%"}, {"frequency_cm-1": 102, "symmetry": "Au", "relative_intensity": 0, "raman_active": false, "kinetic_energy": "Cu 53%, O 39%"}, {"frequency_cm-1": 108, "symmetry": "Ag", "relative_intensity": null, "raman_active": true, "kinetic_energy": "O 67%, Se 33%", "motion": "shifts SeO₄ groups"}, {"frequency_cm-1": 121, "symmetry": "Ag", "relative_intensity": null, "raman_active": true, "kinetic_energy": "Se 51%, O 48%", "motion": "shifts SeO₄ groups"}, {"frequency_cm-1": 138, "symmetry": "Au", "relative_intensity": 2, "raman_active": false, "kinetic_energy": "Cu 54%, O 36%"}, {"frequency_cm-1": 145, "symmetry": "Au", "relative_intensity": 0, "raman_active": false, "kinetic_energy": "Cu 52%, O 41%"}, {"frequency_cm-1": 155, "symmetry": "Ag", "relative_intensity": null, "raman_active": true, "kinetic_energy": "O 79%, Se 19%", "motion": "turns SeO₄ groups"}, {"frequency_cm-1": 160, "symmetry": "Au", "relative_intensity": 0, "raman_active": false, "kinetic_energy": "O 60%, Cu 33%"}, {"frequency_cm-1": 189, "symmetry": "Au", "relative_intensity": 2, "raman_active": false, "kinetic_energy": "Cu 55%, O 42%"}, {"frequency_cm-1": 189, "symmetry": "Ag", "relative_intensity": null, "raman_active": true, "kinetic_energy": "O 90%", "motion": "shifts H₂O groups"}, {"frequency_cm-1": 218, "symmetry": "Au", "relative_intensity": 2, "raman_active": false, "kinetic_energy": "O 78%", "motion": "shifts H₂O groups"}, {"frequency_cm-1": 222, "symmetry": "Ag", "relative_intensity": null, "raman_active": true, "kinetic_energy": "O 65%, Se 33%"}, {"frequency_cm-1": 232, "symmetry": "Au", "relative_intensity": 6, "raman_active": false, "kinetic_energy": "O 67%, H 19%", "motion": "shifts H₂O groups"}, {"frequency_cm-1": 234, "symmetry": "Ag", "relative_intensity": null, "raman_active": true, "kinetic_energy": "O 79%, H 20%", "motion": "shifts H₂O groups"}, {"frequency_cm-1": 244, "symmetry": "Au", "relative_intensity": 5, "raman_active": false, "kinetic_energy": "Cu 47%, O 47%"}, {"frequency_cm-1": 261, "symmetry": "Ag", "relative_intensity": null, "raman_active": true, "kinetic_energy": "O 93%", "motion": "turns SeO₄ groups"}, {"frequency_cm-1": 277, "symmetry": "Au", "relative_intensity": 2, "raman_active": false, "kinetic_energy": "O 64%, Cu 21%"}, {"frequency_cm-1": 294, "symmetry": "Au", "relative_intensity": 2, "raman_active": false, "kinetic_energy": "O 42%, Cu 37%, Se 20%"}, {"frequency_cm-1": 313, "symmetry": "Ag", "relative_intensity": null, "raman_active": true, "kinetic_energy": "O 96%", "motion": "bends SeO₄ groups"}, {"frequency_cm-1": 335, "symmetry": "Au", "relative_intensity": 3, "raman_active": false, "kinetic_energy": "O 79%", "motion": "bends SeO₄ groups"}, {"frequency_cm-1": 341, "symmetry": "Ag", "relative_intensity": null, "raman_active": true, "kinetic_energy": "O 83%", "motion": "shifts H₂O groups"}, {"frequency_cm-1": 358, "symmetry": "Au", "relative_intensity": 6, "raman_active": false, "kinetic_energy": "O 76%, Se 15%", "motion": "bends SeO₄ groups"}, {"frequency_cm-1": 382, "symmetry": "Ag", "relative_intensity": null, "raman_active": true, "kinetic_energy": "O 94%", "motion": "bends SeO₄ groups"}, {"frequency_cm-1": 418, "symmetry": "Au", "relative_intensity": 7, "raman_active": false, "kinetic_energy": "O 65%, Cu 25%", "motion": "shifts H₂O groups"}, {"frequency_cm-1": 429, "symmetry": "Ag", "relative_intensity": null, "raman_active": true, "kinetic_energy": "O 77%, Se 19%", "motion": "bends SeO₄ groups"}, {"frequency_cm-1": 452, "symmetry": "Ag", "relative_intensity": null, "raman_active": true, "kinetic_energy": "O 84%, Se 16%", "motion": "bends SeO₄ groups"}, {"frequency_cm-1": 459, "symmetry": "Ag", "relative_intensity": null, "raman_active": true, "kinetic_energy": "O 88%", "motion": "bends SeO₄ groups"}, {"frequency_cm-1": 464, "symmetry": "Au", "relative_intensity": 7, "raman_active": false, "kinetic_energy": "O 75%", "motion": "bends SeO₄ groups"}, {"frequency_cm-1": 470, "symmetry": "Au", "relative_intensity": 9, "raman_active": false, "kinetic_energy": "O 72%, Cu 17%", "motion": "bends SeO₄ groups"}, {"frequency_cm-1": 491, "symmetry": "Au", "relative_intensity": 10, "raman_active": false, "kinetic_energy": "O 73%", "motion": "bends SeO₄ groups"}, {"frequency_cm-1": 573, "symmetry": "Au", "relative_intensity": 6, "raman_active": false, "kinetic_energy": "H 72%, O 26%", "motion": "turns H₂O groups"}, {"frequency_cm-1": 582, "symmetry": "Ag", "relative_intensity": null, "raman_active": true, "kinetic_energy": "H 74%, O 25%", "motion": "turns H₂O groups"}, {"frequency_cm-1": 780, "symmetry": "Au", "relative_intensity": 38, "raman_active": false, "kinetic_energy": "O 66%, H 22%", "motion": "stretches Se–O antisymmetrically"}, {"frequency_cm-1": 787, "symmetry": "Ag", "relative_intensity": null, "raman_active": true, "kinetic_energy": "O 81%, Se 18%", "motion": "stretches Se–O antisymmetrically"}, {"frequency_cm-1": 806, "symmetry": "Au", "relative_intensity": 29, "raman_active": false, "kinetic_energy": "O 56%, H 37%", "motion": "stretches Se–O"}, {"frequency_cm-1": 819, "symmetry": "Ag", "relative_intensity": null, "raman_active": true, "kinetic_energy": "H 55%, O 42%", "motion": "turns H₂O groups"}, {"frequency_cm-1": 832, "symmetry": "Au", "relative_intensity": 32, "raman_active": false, "kinetic_energy": "O 73%", "motion": "stretches Se–O antisymmetrically"}, {"frequency_cm-1": 838, "symmetry": "Ag", "relative_intensity": null, "raman_active": true, "kinetic_energy": "O 64%, H 30%", "motion": "stretches Se–O"}, {"frequency_cm-1": 845, "symmetry": "Ag", "relative_intensity": null, "raman_active": true, "kinetic_energy": "O 80%", "motion": "stretches Se–O"}, {"frequency_cm-1": 846, "symmetry": "Au", "relative_intensity": 16, "raman_active": false, "kinetic_energy": "O 92%", "motion": "stretches Se–O"}, {"frequency_cm-1": 883, "symmetry": "Au", "relative_intensity": 7, "raman_active": false, "kinetic_energy": "O 57%, H 27%, Se 16%", "motion": "stretches Se–O antisymmetrically"}, {"frequency_cm-1": 893, "symmetry": "Ag", "relative_intensity": null, "raman_active": true, "kinetic_energy": "O 75%, Se 19%", "motion": "stretches Se–O antisymmetrically"}, {"frequency_cm-1": 918, "symmetry": "Au", "relative_intensity": 1, "raman_active": false, "kinetic_energy": "H 88%", "motion": "turns H₂O groups"}, {"frequency_cm-1": 971, "symmetry": "Ag", "relative_intensity": null, "raman_active": true, "kinetic_energy": "H 92%", "motion": "turns H₂O groups"}, {"frequency_cm-1": 1574, "symmetry": "Ag", "relative_intensity": null, "raman_active": true, "kinetic_energy": "H 94%", "motion": "bends H₂O groups"}, {"frequency_cm-1": 1582, "symmetry": "Au", "relative_intensity": 7, "raman_active": false, "kinetic_energy": "H 93%", "motion": "bends H₂O groups"}, {"frequency_cm-1": 3248, "symmetry": "Ag", "relative_intensity": null, "raman_active": true, "kinetic_energy": "H 94%", "motion": "stretches O–H"}, {"frequency_cm-1": 3255, "symmetry": "Au", "relative_intensity": 100, "raman_active": false, "kinetic_energy": "H 94%", "motion": "stretches O–H"}, {"frequency_cm-1": 3520, "symmetry": "Au", "relative_intensity": 52, "raman_active": false, "kinetic_energy": "H 94%", "motion": "stretches O–H"}, {"frequency_cm-1": 3524, "symmetry": "Ag", "relative_intensity": null, "raman_active": true, "kinetic_energy": "H 94%", "motion": "stretches O–H"}]}, "structure": {"cell": {"a": 5.1, "b": 5.562, "c": 7.463, "alpha": 103.17, "beta": 106.22, "gamma": 98.03}, "sites": [["Cu", "1a", 0, 0, 0], ["Cu", "1h", 0.5, 0.5, 0.5], ["H", "2i", -0.0277, 0.3287, 0.3346], ["H", "2i", 0.0906, 0.522, 0.2331], ["Se", "2i", 0.4312, 0.1269, 0.7695], ["O", "2i", 0.1302, 0.3836, 0.2899], ["O", "2i", 0.2197, 0.8082, 0.1532], ["O", "2i", 0.3043, 0.8395, 0.6255], ["O", "2i", 0.3251, 0.1794, 0.9623], ["O", "2i", 0.3316, 0.3372, 0.6557]], "relaxed_in": "r²SCAN", "starting_structure": "a measured one from the Crystallography Open Database"}, "ground_state": {"method": "r²SCAN", "program": "dft", "energy_above_hull_meV_per_atom": 0, "magnetic_order": "antiferromagnetic"}, "notes_on_the_results": {"notes": ["The Born charges, as means over directions and each element's atoms, are 2.13 for Cu, 0.66 for H, 3.70 for Se and −1.43 for O. A line's dipole needn't follow from the mean Born charges, since their principal values run from 1.45 to 2.73 for Cu, from 0.31 to 1.46 for H and from −2.73 to −0.82 for O.", "The remaining notes are on the crystal's structure and ground state.", "Without a U, the gap in r²SCAN of a compound with moments on an open d shell can be several times too narrow."]}, "run_times": {"this_property": ["r²SCAN finite-difference Γ-point phonons with their ground state (36 atoms, 60 k-points, spin-polarised): 28 min on 16 vCPUs (AMD EPYC).", "r²SCAN single point with Berry-phase polarisation, 55 runs (36 atoms, 72 k-points, spin-polarised): 24 to 65 s each on 16 vCPUs, summing to 46 min.", "HSE06 single point (36 atoms, 18 k-points, spin-polarised): 46 s on 16 vCPUs (AMD EPYC).", "HSE06 DFPT permittivity and Born charges with their ground state (36 atoms, 18 k-points, further k-points of its own for the field's response, spin-polarised): 7.7 min on 32 vCPUs (AMD EPYC).", "Together these used 24 vCPU-hours."]}}